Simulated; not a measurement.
{"series": "The residual resistivity of metals with Cu on sites of the host, about 3 for each 100 of all the crystal's sites", "what_changes": "the host", "about": "These values are gathered from the members' own records, and the series may have further members that aren't given here. A pair of members is compared in the methods that have both. The methods disagree on it if two put it in opposite orders, each by more than any stated margin, and it's otherwise too close to tell if one is within that margin. Signs are counted likewise. A percentage is null where the mean size is within the margin. Agreement between methods doesn't show that they're right.", "quantities": [{"quantity": "the residual resistivity, in µΩ·cm", "methods_and_checks": ["The Kubo–Greenwood formula on plane-wave DFT in VASP, with our own extrapolation from an added scattering rate η to none, in three random supercells of about 200 sites, with their atoms at rest after relaxations by a learned potential and then PBEsol. The cells' scatter leaves a value unsure by several per cent or more, in all the methods alike, so close members' order is unsure. We didn't calculate whether a crystal would hold so much disorder. We compared about 680 of our results with about 3 defects for each 100 sites, in PBEsol, with the dilute limit by another method and program, which they needn't match exactly. In hosts with ample carriers, about 530 defects with no spin gave a median of 0.99 times that limit, with four fifths between 0.78 and 1.22 times, and all between 0.3 and 2.5. Another 70 weak scatterers, whose limit is under 5 µΩ·cm, gave 0.8 to 2.3 times, and 34 that were run with spin 0.2 to 1.9. In semimetals and other hosts with few carriers, 46 gave 0.1 to 3.3 times. That leaves out the cases that we call unresolved and ten whose guests lay in another place, and no larger amount was compared. The functionals share these errors, so their spread is no bound on them. This method narrowly passed its lab check on crystals. r²SCAN (or PBEsol, for three with moments) was off by a factor of 1.32 on average, where our limit for passing is 1.35, against the measured residual resistivities of 21 crystals with 2 to 26% of vacancies or solutes. It gave 0.6 to 1.3 times the measured value, but 3.5 times for one nitride whose perfect crystal is unstable. It put in the right order all ten pairs that differ only in amount, and whose measured values differ by over 20%. None had interstitials or exchanged atoms, and none was of NiAl, TiN, Ru, Mo, Rh or Ir."], "members": [{"member": "Ir (fcc), with 2.9 for each 100 of all its sites", "r²SCAN": 10.3, "PBEsol": 10.2, "LDA": 10.1}, {"member": "Mo (bcc), with 3.0 for each 100 of all its sites", "r²SCAN": 19.3, "PBEsol": 19.7, "LDA": 19.7}, {"member": "Rh (fcc), with 2.9 for each 100 of all its sites", "r²SCAN": 7.4, "PBEsol": 7.4, "LDA": 7.4}, {"member": "Ru (hcp), with 3.1 for each 100 of all its sites", "r²SCAN": 13.2, "PBEsol": 13.0, "LDA": 13.0}, {"member": "Ta (bcc), with 3.0 for each 100 of all its sites", "r²SCAN": 13.5, "PBEsol": 13.6, "LDA": 13.7}, {"member": "W (bcc), with 3.0 for each 100 of all its sites", "note": "Spin–orbit coupling, which these values lack, raised the resistivity of a lone defect of their sort by 17% in our other runs.", "r²SCAN": 23.5, "PBEsol": 22.9, "LDA": 22.1}], "agreement": {"margin": 2.0, "all methods": {"on_each_member's_sign": {"agree": 6, "disagree": 0}, "on_each_pair's_order": {"agree": 14, "disagree": 0, "too_close_to_tell": 1}}, "PBEsol against r²SCAN": {"on_each_member's_sign": {"agree": 6, "disagree": 0}, "on_each_pair's_order": {"agree": 14, "disagree": 0, "too_close_to_tell": 1}, "mean_difference": -0.0667, "mean_absolute_difference_as_percent_of_the_mean_size": 1.6, "mean_absolute_difference_in_changes_between_members_as_percent_of_their_mean_size": 5.6}, "LDA against r²SCAN": {"on_each_member's_sign": {"agree": 6, "disagree": 0}, "on_each_pair's_order": {"agree": 14, "disagree": 0, "too_close_to_tell": 1}, "mean_difference": -0.2, "mean_absolute_difference_as_percent_of_the_mean_size": 2.8, "mean_absolute_difference_in_changes_between_members_as_percent_of_their_mean_size": 9.6}}}]}